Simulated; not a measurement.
{"formula": "CrP4O11", "space_group": "P2_1/c", "property": "Bader charges", "method": {"name": "r²SCAN+U (U = 1 eV on Cr), with Bader's analysis of the density", "program": "our DFT code", "known_error": "In our tests on over 100 crystals, our DFT code's and VASP's mean charges of an element differed by 0.01 e in the median, and by about 0.3 e at most, in perchlorates, where our DFT code's match a calculation with all the electrons."}, "notes": ["Sites are numbered by element in the order of the structure's list, and are given only where an element's atoms differ by 0.05 e or more.", "A Bader charge is not an oxidation state: in a salt it's usually smaller, and in an alloy it also counts how the atoms share the space.", "Our own script averages the atoms' charges, and gives any maximum of the density on a bond between two like atoms of a non-metal or metalloid to those atoms.", "The remaining notes are on the crystal's structure and ground state.", "In our tests on oxides, the gap in r²SCAN with a U missed measured ones by 0.5 eV on average, and was about as often too wide as too narrow.", "r²SCAN+U can choose the wrong magnetic order, or give one to a crystal that really has none."], "caution": "The crystal's structure or ground state is in some doubt; see the notes after the results.", "structure": {"cell": {"a": 5.161, "b": 22.905, "c": 7.439, "beta": 106.48}, "sites": [["Cr", "4e", 0.0327, 0.1202, 0.3638], ["P", "4e", 0.3383, 0.0743, 0.8216], ["P", "4e", 0.2669, 0.6811, 0.5926], ["P", "4e", 0.421, 0.7014, 1.0018], ["P", "4e", 0.477, 0.0426, 0.2202], ["O", "4e", 0.087, 0.0834, 0.6746], ["O", "4e", 0.0113, 0.6687, 0.4533], ["O", "4e", 0.271, 0.6756, 0.1245], ["O", "4e", 0.3372, 0.0643, 0.3542], ["O", "4e", 0.2846, 0.0563, 1.0113], ["O", "4e", 0.2297, 0.699, 0.7877], ["O", "4e", 0.242, 0.5595, 0.2701], ["O", "4e", 0.3059, 0.1811, 0.4952], ["O", "4e", 0.5267, 0.1291, 0.8678], ["O", "4e", 0.4597, 0.5277, 0.7186], ["O", "4e", 0.4486, 0.7295, 0.5394]], "relaxed_in": "r²SCAN+U (U = 1 eV on Cr)", "starting_structure": "a calculated one from the Materials Project"}, "values": {"mean_charges_e": {"Cr": 1.61, "P": 3.88, "O": -1.56}, "charges_of_unlike_sites_e": {"O1": -1.51, "O2": -1.51, "O3": -1.53, "O4": -1.52, "O5": -1.6, "O6": -1.6, "O7": -1.53, "O8": -1.53, "O9": -1.62, "O10": -1.59, "O11": -1.6}, "mean_basin_volumes_Å3": {"Cr": 10.7, "P": 2.9, "O": 16.8}}, "ground_state": {"method": "r²SCAN+U", "program": "our DFT code", "energy_above_hull_meV_per_atom": 67, "magnetic_order": "ferromagnetic", "kind_of_order_is_decided_in_this_method": false}, "notes_on_the_results": {"notes": ["The remaining notes are on the crystal's structure and ground state.", "The crystal's relaxation moved far from the starting structure.", "The magnetic order is undecided, since the lowest states are too close to rank with confidence."]}, "run_times": {"this_property": ["Our DFT code, r²SCAN+U single point with Bader charges (64 atoms, 48 k-points, spin-polarised): 5.3 min on 16 vCPUs (Intel Xeon)."]}}